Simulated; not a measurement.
{"series": "Monolayers with Rh as an adatom", "what_changes": "the host", "about": "These values are gathered from the members' own records, and the series may have further members that aren't given here. A pair of members is compared in the methods that have both. The methods disagree on it if two put it in opposite orders, each by more than any stated margin, and it's otherwise too close to tell if one is within that margin. Signs are counted likewise. A percentage is null where the mean size is within the margin. Agreement between methods doesn't show that they're right.", "quantities": [{"quantity": "the neutral defect's formation energy, with every element from its own phase, in eV", "methods_and_checks": ["Plane-wave DFT, of single defects or pairs in free-standing monolayers, in cells of 72 to 252 sites at Γ, with no spin–orbit coupling. Each charge's lowest shape and spin was searched for, and charged cells are corrected to a lone defect. HSE06, r²SCAN+rVV10 and rev-vdW-DF2 are relaxed on their own lattices. The screened hybrid, whose exact exchange follows the sheet's screening, is a single point on HSE06's structure. X_Y is X on a site of Y, v a vacancy, ad an adatom and i an interstitial. The levels missed their lab check, by about 15% of the gap against 12 that were measured on substrates, and ordered those no better than chance. HSE06's type of doping was right in 24 of 26 cases. No formation energy was checked against a measurement."], "members": [{"member": "Rh_ad in MoS₂", "note": "Its reservoir is a metal that HSE06 suits poorly.", "HSE06": 2.25, "r²SCAN+rVV10": 2.8, "rev-vdW-DF2": 2.82}, {"member": "Rh_ad in WS₂", "note": "Its reservoir is a metal that HSE06 suits poorly.", "HSE06": 2.5, "r²SCAN+rVV10": 3.11, "rev-vdW-DF2": 3.11}, {"member": "Rh_ad in MoSe₂", "note": "Its reservoir is a metal that HSE06 suits poorly.", "HSE06": 2.48, "r²SCAN+rVV10": 3.09, "rev-vdW-DF2": 3.1}, {"member": "Rh_ad in MoTe₂", "note": "Its reservoir is a metal that HSE06 suits poorly. At the charge 0 the same atoms were 0.3 eV lower as another defect, in HSE06, which isn't counted.", "HSE06": 2.11, "r²SCAN+rVV10": 2.71, "rev-vdW-DF2": 2.72}, {"member": "Rh_ad in h-BN", "note": "Its reservoir is a metal that HSE06 suits poorly.", "HSE06": 3.76, "r²SCAN+rVV10": 4.78, "rev-vdW-DF2": 4.75}], "agreement": {"margin": 0.1, "all methods": {"on_each_member's_sign": {"agree": 5, "disagree": 0}, "on_each_pair's_order": {"agree": 8, "disagree": 0, "too_close_to_tell": 2}}, "r²SCAN+rVV10 against HSE06": {"on_each_member's_sign": {"agree": 5, "disagree": 0}, "on_each_pair's_order": {"agree": 8, "disagree": 0, "too_close_to_tell": 2}, "mean_difference": 0.678, "mean_absolute_difference_as_percent_of_the_mean_size": 25.9, "mean_absolute_difference_in_changes_between_members_as_percent_of_their_mean_size": 26.8}, "rev-vdW-DF2 against HSE06": {"on_each_member's_sign": {"agree": 5, "disagree": 0}, "on_each_pair's_order": {"agree": 8, "disagree": 0, "too_close_to_tell": 2}, "mean_difference": 0.68, "mean_absolute_difference_as_percent_of_the_mean_size": 26.0, "mean_absolute_difference_in_changes_between_members_as_percent_of_their_mean_size": 23.9}}}, {"quantity": "the (+1/0) level, in eV above the middle of each method's own gap", "methods_and_checks": ["Plane-wave DFT, of single defects or pairs in free-standing monolayers, in cells of 72 to 252 sites at Γ, with no spin–orbit coupling. Each charge's lowest shape and spin was searched for, and charged cells are corrected to a lone defect. HSE06, r²SCAN+rVV10 and rev-vdW-DF2 are relaxed on their own lattices. The screened hybrid, whose exact exchange follows the sheet's screening, is a single point on HSE06's structure. X_Y is X on a site of Y, v a vacancy, ad an adatom and i an interstitial. The levels missed their lab check, by about 15% of the gap against 12 that were measured on substrates, and ordered those no better than chance. HSE06's type of doping was right in 24 of 26 cases. No formation energy was checked against a measurement."], "members": [{"member": "Rh_ad in MoS₂", "note": "HSE06's gap is 2.22 eV.", "HSE06": -0.35, "screened hybrid": -0.49, "r²SCAN+rVV10": -0.6, "rev-vdW-DF2": -0.8}, {"member": "Rh_ad in WS₂", "note": "HSE06's gap is 2.36 eV.", "HSE06": -0.52, "screened hybrid": -0.63, "r²SCAN+rVV10": -0.72, "rev-vdW-DF2": -0.93}, {"member": "Rh_ad in MoSe₂", "note": "HSE06's gap is 1.98 eV.", "HSE06": -0.46, "screened hybrid": -0.58, "r²SCAN+rVV10": -0.63, "rev-vdW-DF2": -0.79}, {"member": "Rh_ad in MoTe₂", "note": "HSE06's gap is 1.57 eV. At the charge +1 the same atoms were 0.9 eV lower as another defect, in r²SCAN+rVV10's rough search, which isn't counted. At the charge 0 the same atoms were 0.3 eV lower as another defect, in HSE06, which isn't counted.", "HSE06": -0.59, "screened hybrid": -0.61, "r²SCAN+rVV10": -0.61, "rev-vdW-DF2": -0.65}, {"member": "Rh_ad in h-BN", "note": "HSE06's gap is 5.67 eV.", "HSE06": -1.42, "screened hybrid": -1.09, "r²SCAN+rVV10": -1.68, "rev-vdW-DF2": -1.75}], "agreement": {"margin": 0.1, "all methods": {"on_each_member's_sign": {"agree": 5, "disagree": 0}, "on_each_pair's_order": {"agree": 5, "disagree": 2, "too_close_to_tell": 3}}, "screened hybrid against HSE06": {"on_each_member's_sign": {"agree": 5, "disagree": 0}, "on_each_pair's_order": {"agree": 6, "disagree": 0, "too_close_to_tell": 4}, "mean_difference": -0.012, "mean_absolute_difference_as_percent_of_the_mean_size": 21.6, "mean_absolute_difference_in_changes_between_members_as_percent_of_their_mean_size": 45.8}, "r²SCAN+rVV10 against HSE06": {"on_each_member's_sign": {"agree": 5, "disagree": 0}, "on_each_pair's_order": {"agree": 5, "disagree": 0, "too_close_to_tell": 5}, "mean_difference": -0.18, "mean_absolute_difference_as_percent_of_the_mean_size": 26.9, "mean_absolute_difference_in_changes_between_members_as_percent_of_their_mean_size": 24.7}, "rev-vdW-DF2 against HSE06": {"on_each_member's_sign": {"agree": 5, "disagree": 0}, "on_each_pair's_order": {"agree": 5, "disagree": 2, "too_close_to_tell": 3}, "mean_difference": -0.316, "mean_absolute_difference_as_percent_of_the_mean_size": 47.3, "mean_absolute_difference_in_changes_between_members_as_percent_of_their_mean_size": 37.9}}}, {"quantity": "the (0/-1) level, in eV above the middle of each method's own gap", "methods_and_checks": ["Plane-wave DFT, of single defects or pairs in free-standing monolayers, in cells of 72 to 252 sites at Γ, with no spin–orbit coupling. Each charge's lowest shape and spin was searched for, and charged cells are corrected to a lone defect. HSE06, r²SCAN+rVV10 and rev-vdW-DF2 are relaxed on their own lattices. The screened hybrid, whose exact exchange follows the sheet's screening, is a single point on HSE06's structure. X_Y is X on a site of Y, v a vacancy, ad an adatom and i an interstitial. The levels missed their lab check, by about 15% of the gap against 12 that were measured on substrates, and ordered those no better than chance. HSE06's type of doping was right in 24 of 26 cases. No formation energy was checked against a measurement."], "members": [{"member": "Rh_ad in MoS₂", "note": "HSE06's gap is 2.22 eV.", "HSE06": 0.58, "screened hybrid": 0.44, "r²SCAN+rVV10": 0.34, "rev-vdW-DF2": 0.2}, {"member": "Rh_ad in WS₂", "note": "HSE06's gap is 2.36 eV.", "HSE06": 0.56, "screened hybrid": 0.42, "r²SCAN+rVV10": 0.33, "rev-vdW-DF2": 0.17}, {"member": "Rh_ad in MoSe₂", "note": "HSE06's gap is 1.98 eV.", "HSE06": 0.44, "screened hybrid": 0.32, "r²SCAN+rVV10": 0.26, "rev-vdW-DF2": 0.11}, {"member": "Rh_ad in MoTe₂", "note": "HSE06's gap is 1.57 eV. At the charge 0 the same atoms were 0.3 eV lower as another defect, in HSE06, which isn't counted.", "HSE06": 0.19, "screened hybrid": 0.11, "r²SCAN+rVV10": 0.08, "rev-vdW-DF2": 0.02}, {"member": "Rh_ad in h-BN", "note": "HSE06's gap is 5.67 eV.", "HSE06": 1.48, "screened hybrid": 1.78, "r²SCAN+rVV10": 0.92, "rev-vdW-DF2": 0.78}], "agreement": {"margin": 0.1, "all methods": {"on_each_member's_sign": {"agree": 4, "disagree": 0, "too_close_to_tell": 1}, "on_each_pair's_order": {"agree": 6, "disagree": 0, "too_close_to_tell": 4}}, "screened hybrid against HSE06": {"on_each_member's_sign": {"agree": 5, "disagree": 0}, "on_each_pair's_order": {"agree": 8, "disagree": 0, "too_close_to_tell": 2}, "mean_difference": -0.036, "mean_absolute_difference_as_percent_of_the_mean_size": 24.0, "mean_absolute_difference_in_changes_between_members_as_percent_of_their_mean_size": 34.6}, "r²SCAN+rVV10 against HSE06": {"on_each_member's_sign": {"agree": 4, "disagree": 0, "too_close_to_tell": 1}, "on_each_pair's_order": {"agree": 7, "disagree": 0, "too_close_to_tell": 3}, "mean_difference": -0.264, "mean_absolute_difference_as_percent_of_the_mean_size": 40.6, "mean_absolute_difference_in_changes_between_members_as_percent_of_their_mean_size": 35.3}, "rev-vdW-DF2 against HSE06": {"on_each_member's_sign": {"agree": 4, "disagree": 0, "too_close_to_tell": 1}, "on_each_pair's_order": {"agree": 6, "disagree": 0, "too_close_to_tell": 4}, "mean_difference": -0.394, "mean_absolute_difference_as_percent_of_the_mean_size": 60.6, "mean_absolute_difference_in_changes_between_members_as_percent_of_their_mean_size": 41.2}}}]}